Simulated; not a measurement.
{"formula": "Bi3(TeO6)(BO3)", "space_group": "P6_3", "property": "Bader charges", "method": {"name": "r²SCAN, with Bader's analysis of the density", "program": "our DFT code", "known_error": "In our tests on over 100 crystals, our DFT code's and VASP's mean charges of an element differed by 0.01 e in the median, and by about 0.3 e at most, in perchlorates, where our DFT code's match a calculation with all the electrons."}, "notes": ["Sites are numbered by element in the order of the structure's list, and are given only where an element's atoms differ by 0.05 e or more.", "A Bader charge is not an oxidation state: in a salt it's usually smaller, and in an alloy it also counts how the atoms share the space.", "Our own script averages the atoms' charges, and gives any maximum of the density on a bond between two like atoms of a non-metal or metalloid to those atoms.", "The values leave out spin–orbit coupling.", "The remaining notes are on the crystal's structure and ground state.", "With spin–orbit coupling a gap in r²SCAN is usually too narrow, so it needn't be nearer the real one than the gap without."], "structure": {"cell": {"a": 8.798, "c": 5.87}, "sites": [["Bi", "6c", 0.0491, 0.3466, 0], ["B", "2a", 0, 0, 0.1851], ["Te", "2b", "1/3", "2/3", 0.5275], ["O", "6c", 0.079, 0.1799, 0.6798], ["O", "6c", 0.1249, 0.5842, 0.7161], ["O", "6c", 0.2141, 0.7538, 0.3395]], "relaxed_in": "r²SCAN", "starting_structure": "a measured one from the Crystallography Open Database"}, "values": {"mean_charges_e": {"Bi": 2.05, "B": 2.39, "Te": 3.4, "O": -1.33}, "charges_of_unlike_sites_e": {"O1": -1.49, "O2": -1.25, "O3": -1.25}, "mean_basin_volumes_Å3": {"Bi": 18.7, "B": 1.5, "Te": 8.6, "O": 14.5}}, "ground_state": {"method": "r²SCAN", "program": "our DFT code", "energy_above_hull_meV_per_atom": 0, "magnetic_order": "none"}, "notes_on_the_results": {"notes": ["The remaining notes are on the crystal's structure and ground state.", "Without spin–orbit coupling, a wide gap in r²SCAN of an oxide of Bi is typically within about 10% of the measured edge of absorption."]}, "run_times": {"this_property": ["Our DFT code, r²SCAN single point with Bader charges (28 atoms, 175 k-points): 21 s on 16 vCPUs (AMD EPYC)."]}}